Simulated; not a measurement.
{"material": "amorphous SiO₂/largely crystalline HfO₂ with an oxide layer of 50% Ba and 50% Mg, at 10.9×10¹⁴ cations/cm²", "family": "thinner and thicker dipole layers between amorphous silica and largely crystalline hafnia", "design": {"dopant": "Ba", "codopant": "Mg", "share": 50, "cations": 12}, "added_cations_1e14_per_cm2": {"Ba": 5.44, "Mg": 5.44}, "method": "Learned potentials made this structure. NEP89 quenched the two films, and PET-MAD relaxed them, and then, with every mass set to 25 u, melted the middle of the stack at 5000 K, held it at 3200 K for 4.5 ps, cooled it to 1400 K in 9 ps and then to 100 K, and relaxed it. r²SCAN at 500 eV (PAW, Γ point, dipole correction) then relaxed it for up to 12 steps, towards 0.12 eV/Å. Atoms tagged 0 stayed where the potentials put them, and those tagged 2 moved as one body. The undoped stacks' and crystalline oxides' values were calculated beforehand in the DFT code, with the same PAW files. A threshold shift is the vacuum step of a blank, which is the same stack with a layer of HfO₂, less this stack's. The blank's layer has as many cations as this one. What HSE06 adds to the blank is taken from a blank with eight. No cell was tested for whether bonds still join the silica to the hafnia.", "check_against_measurements": "At this dose the method failed its check. With La, Al and Y, mean shifts from the blank were 0.37 V off, where predicting no shift gives 0.29, though the three came out in the measured order. From the stack with no layer, which wasn't the check's zero, they were 0.20 V off. The measured values were interpolated or scaled from other doses, and the other elements and quantities are unchecked at this one. No measured shift was compared for Ba. Measured with Mg alone, in other stacks: −0.2 V (Ritzenthaler et al., ICICDT 2015) and −0.5 V (Sato et al., VLSI Symposium 2008), both at unknown doses.", "limits": "There is no silicon channel, gate metal or fixed charge, and the layer was put at the interface by hand. The potentials have no explicit long-range electrostatics. PET-MAD's energies favour large dipoles more than r²SCAN's do, so it probably exaggerates differences between layers. The slab's free faces can set its gap. The melt's height is fixed by an assumed volume for each oxide, which the added thickness mostly repeats.", "note": "This is one small glass. Its step scatters from glass to glass by 0.6 to 1.2 V, depending on the layer, so only the mean of many is a prediction. A state's shares are as the DFT code divides it among the atoms, and another division would give other shares.", "zero_of_the_shifts": "The blank only adds HfO₂ to HfO₂, which should shift nothing, yet its vacuum step lies 0.41 ± 0.05 V from that of the stack with no layer, for an unknown cause. So the zero of these shifts is unsure by about that much, and those from the blank were mostly more negative than the measured ones.", "threshold_shift_of_all_cells_V": {"mean": -1.386, "standard_error": 0.094, "cells": 127, "mean_from_the_stack_with_no_layer": -0.976}, "r2SCAN": {"vacuum_step_hafnia_less_silica_eV": 0.009, "slab_gap_eV": 3.681, "highest_filled_state_shares": {"O": 0.91, "Si": 0.0, "Hf": 0.03, "Ba": 0.06, "Mg": 0.0}, "lowest_empty_state_shares": {"O": 0.66, "Si": 0.24, "Hf": 0.01, "Ba": 0.04, "Mg": 0.05}, "threshold_shift_V": -2.0, "largest_force_left_eV_per_angstrom": 0.101, "dopants": {"Ba": {"effective_coordination_number": 6.23, "oxygen_bond_angstrom": 2.735, "share_of_its_oxygens_on_Si": 0.53, "share_of_its_oxygens_on_Hf": 0.61}, "Mg": {"effective_coordination_number": 3.96, "oxygen_bond_angstrom": 1.966, "share_of_its_oxygens_on_Si": 0.8, "share_of_its_oxygens_on_Hf": 0.28}}, "Si_O_Si_bridges": 38, "oxygens_on_one_Si": 20, "O_O_bonds": 0}, "structure_from_the_learned_potentials": {"cell_angstrom": [10.5, 10.5, 31.0], "elements": "O O Si O Si Si Si O O O O Si O O O O O O O Si O Si O Si O Si Si O O Si O Si O O O O O Si O O Si O Si Si O O Si O O O O Si Si O O O Si O Si O O O O O O O O Si O Si Si O Hf O O Hf O Hf O O Hf O Hf O O O O O Hf Hf O O Hf O O O O Hf O O Hf O O O O O O O Hf Hf O O O O Hf O Hf O Hf Hf O O Hf Hf Hf O O Hf O O Hf O Hf O O O O Hf O Hf O O O O O O Ba O O O O O O Mg Ba Mg Mg Ba Ba O O Mg Mg O Ba O Ba Mg", "tags": "011100011011011010010101011011011011110001000101111110110001100010011101221111111222212112211211212112111122122121222221122211212222211122112121111111111111111111111111", "positions_angstrom": [[1.367, 3.552, 9.389], [0.92, 5.546, 11.055], [6.933, 4.754, 9.897], [4.51, 6.539, 12.783], [2.68, 0.043, 7.594], [1.785, 3.06, 7.893], [7.221, 2.867, 6.278], [5.576, 1.349, 14.003], [9.062, 9.898, 11.319], [1.906, 1.447, 7.826], [6.806, 8.389, 11.587], [4.501, 0.027, 14.364], [5.672, 4.278, 8.981], [1.518, 9.198, 14.792], [8.87, 8.41, 14.658], [3.459, 10.0, 8.94], [8.055, 0.462, 14.211], [0.466, 3.497, 6.968], [2.461, 7.602, 8.92], [0.803, 1.987, 12.097], [6.526, 1.433, 5.876], [10.222, 7.342, 18.343], [8.234, 2.994, 7.63], [7.471, 9.706, 10.982], [9.153, 5.465, 6.9], [8.56, 9.837, 15.35], [8.74, 3.863, 15.64], [6.089, 9.77, 7.11], [6.8, 0.502, 11.75], [7.029, 1.186, 13.198], [8.081, 5.749, 9.218], [10.369, 8.988, 11.178], [1.648, 3.402, 12.162], [5.876, 3.805, 6.491], [0.896, 1.159, 13.586], [9.854, 7.472, 11.501], [6.114, 5.33, 11.208], [1.909, 4.293, 10.774], [10.291, 7.312, 8.213], [7.688, 7.738, 7.688], [4.943, 3.433, 7.801], [1.086, 9.378, 12.212], [8.811, 6.591, 8.021], [9.366, 3.856, 6.748], [3.839, 0.305, 6.446], [3.706, 8.71, 11.029], [5.399, 0.698, 6.843], [3.451, 4.796, 10.858], [9.072, 4.986, 12.271], [7.375, 9.688, 16.467], [3.223, 0.046, 13.162], [10.364, 6.064, 12.171], [8.566, 3.433, 11.917], [5.242, 8.067, 8.9], [7.813, 3.529, 10.492], [9.262, 5.097, 16.609], [3.756, 8.474, 9.472], [8.5, 3.417, 5.358], [6.584, 8.789, 8.278], [4.567, 4.026, 13.139], [0.401, 6.353, 13.654], [1.533, 9.385, 7.297], [3.312, 3.668, 7.591], [7.314, 9.8, 9.327], [9.887, 10.428, 16.023], [0.505, 9.265, 9.69], [5.182, 1.82, 8.033], [1.649, 10.152, 13.563], [9.775, 2.391, 11.813], [4.636, 5.149, 11.995], [1.046, 8.33, 8.476], [1.483, 1.18, 10.946], [8.432, 9.673, 24.108], [4.934, 0.608, 25.635], [6.642, 5.47, 20.35], [2.979, 2.942, 17.67], [1.733, 4.658, 17.24], [6.761, 6.72, 21.769], [8.878, 6.8, 21.522], [3.098, 9.202, 20.102], [10.112, 8.38, 21.45], [10.179, 5.541, 23.826], [1.427, 4.422, 24.112], [3.182, 0.285, 23.823], [3.18, 5.532, 23.817], [8.614, 9.675, 21.992], [10.182, 0.29, 23.815], [8.104, 10.378, 19.315], [10.141, 5.124, 21.143], [6.681, 7.008, 25.208], [1.429, 0.607, 25.636], [5.7, 7.698, 18.029], [4.862, 8.146, 19.748], [1.427, 3.049, 25.586], [0.133, 5.891, 19.061], [6.536, 3.189, 19.095], [4.926, 3.05, 25.59], [10.408, 3.877, 17.812], [3.179, 3.006, 23.63], [5.55, 10.128, 19.317], [6.573, 3.43, 21.022], [8.428, 5.861, 25.642], [0.992, 6.779, 21.521], [4.336, 3.41, 16.292], [1.339, 4.244, 21.936], [0.01, 8.51, 19.457], [10.18, 8.264, 23.629], [6.68, 8.262, 23.625], [6.944, 10.423, 21.021], [10.181, 7.011, 25.214], [4.931, 5.859, 25.631], [3.278, 6.826, 19.758], [10.182, 3.014, 23.628], [4.793, 7.313, 21.681], [3.182, 7.006, 25.204], [3.181, 8.258, 23.621], [10.182, 1.757, 25.21], [6.682, 0.289, 23.818], [6.682, 1.755, 25.213], [3.215, 3.423, 21.418], [7.6, 1.717, 21.323], [8.432, 0.607, 25.636], [1.431, 9.672, 24.107], [3.181, 1.755, 25.214], [7.383, 8.868, 18.302], [4.88, 2.189, 21.005], [8.43, 8.302, 25.581], [2.71, 7.774, 21.573], [4.93, 8.3, 25.579], [8.433, 3.049, 25.583], [4.93, 4.418, 24.111], [6.682, 5.537, 23.82], [8.431, 4.424, 24.113], [8.912, 2.67, 16.802], [5.049, 10.038, 21.884], [4.912, 4.435, 22.044], [1.433, 8.301, 25.58], [4.932, 9.672, 24.107], [1.346, 9.358, 22.008], [3.833, 0.574, 20.463], [1.433, 5.86, 25.637], [1.122, 2.227, 17.08], [6.676, 3.01, 23.632], [8.471, 4.301, 21.976], [2.319, 1.637, 21.162], [9.92, 3.439, 14.613], [2.154, 4.63, 14.57], [8.617, 7.349, 18.082], [5.333, 9.225, 14.002], [3.007, 3.947, 19.44], [7.195, 4.16, 15.24], [3.888, 0.338, 15.778], [3.51, 1.25, 18.538], [2.784, 10.394, 11.076], [1.876, 9.929, 17.331], [2.168, 5.657, 18.857], [10.332, 1.714, 15.548], [6.646, 5.29, 17.816], [7.293, 6.758, 13.602], [0.603, 7.559, 17.017], [10.069, 3.591, 19.728], [4.985, 8.329, 12.359], [5.484, 3.321, 14.636], [6.873, 8.239, 20.422], [6.201, 1.422, 17.431], [7.491, 2.746, 12.957], [10.195, 1.559, 21.356], [0.175, 7.785, 15.094]]}, "structure_after_r2SCAN": {"cell_angstrom": [10.5, 10.5, 31.0], "elements": "O O Si O Si Si Si O O O O Si O O O O O O O Si O Si O Si O Si Si O O Si O Si O O O O O Si O O Si O Si Si O O Si O O O O Si Si O O O Si O Si O O O O O O O O Si O Si Si O Hf O O Hf O Hf O O Hf O Hf O O O O O Hf Hf O O Hf O O O O Hf O O Hf O O O O O O O Hf Hf O O O O Hf O Hf O Hf Hf O O Hf Hf Hf O O Hf O O Hf O Hf O O O O Hf O Hf O O O O O O Ba O O O O O O Mg Ba Mg Mg Ba Ba O O Mg Mg O Ba O Ba Mg", "tags": "011100011011011010010101011011011011110001000101111110110001100010011101221111111222212112211211212112111122122121222221122211212222211122112121111111111111111111111111", "positions_angstrom": [[1.367, 3.552, 9.389], [0.909, 5.6, 10.959], [6.935, 4.764, 9.886], [4.481, 6.526, 12.776], [2.68, 0.043, 7.594], [1.785, 3.06, 7.893], [7.221, 2.867, 6.278], [5.611, 1.405, 13.913], [9.046, 9.943, 11.299], [1.906, 1.447, 7.826], [6.788, 8.419, 11.582], [4.508, 0.114, 14.279], [5.672, 4.278, 8.981], [1.615, 9.24, 14.707], [8.935, 8.508, 14.467], [3.459, 10.0, 8.94], [8.127, 0.538, 14.012], [0.466, 3.497, 6.968], [2.461, 7.602, 8.92], [0.841, 2.05, 12.028], [6.526, 1.433, 5.876], [10.258, 7.452, 18.121], [8.234, 2.994, 7.63], [7.458, 9.728, 10.971], [9.153, 5.465, 6.9], [8.615, 9.932, 15.16], [8.761, 3.971, 15.443], [6.089, 9.77, 7.11], [6.756, 0.55, 11.649], [7.036, 1.25, 13.078], [8.081, 5.749, 9.218], [10.353, 9.034, 11.167], [1.674, 3.472, 12.114], [5.876, 3.805, 6.491], [0.92, 1.227, 13.511], [9.825, 7.516, 11.425], [6.12, 5.384, 11.167], [1.914, 4.354, 10.731], [10.291, 7.312, 8.213], [7.688, 7.738, 7.688], [4.943, 3.433, 7.801], [1.074, 9.443, 12.173], [8.811, 6.591, 8.021], [9.366, 3.856, 6.748], [3.839, 0.305, 6.446], [3.699, 8.722, 11.022], [5.399, 0.698, 6.843], [3.448, 4.887, 10.768], [9.068, 5.044, 12.164], [7.407, 9.814, 16.238], [3.245, 0.135, 13.066], [10.354, 6.114, 12.08], [8.606, 3.475, 11.844], [5.242, 8.067, 8.9], [7.82, 3.534, 10.432], [9.295, 5.219, 16.376], [3.756, 8.474, 9.472], [8.5, 3.417, 5.358], [6.584, 8.789, 8.278], [4.559, 3.98, 12.978], [0.418, 6.416, 13.543], [1.533, 9.385, 7.297], [3.312, 3.668, 7.591], [7.314, 9.8, 9.327], [9.942, 10.517, 15.834], [0.505, 9.265, 9.69], [5.182, 1.82, 8.033], [1.679, 10.226, 13.501], [9.821, 2.449, 11.695], [4.639, 5.174, 11.922], [1.046, 8.33, 8.476], [1.541, 1.233, 10.893], [8.482, 9.809, 23.855], [4.984, 0.745, 25.382], [6.699, 5.604, 20.127], [2.998, 3.053, 17.474], [1.744, 4.768, 17.023], [6.797, 6.871, 21.529], [8.92, 6.934, 21.266], [3.144, 9.345, 19.846], [10.161, 8.501, 21.22], [10.229, 5.677, 23.573], [1.477, 4.558, 23.859], [3.232, 0.421, 23.57], [3.23, 5.668, 23.564], [8.666, 9.801, 21.729], [10.232, 0.426, 23.562], [8.132, 10.534, 19.042], [10.19, 5.255, 20.932], [6.732, 7.144, 24.955], [1.48, 0.743, 25.383], [5.744, 7.821, 17.741], [4.892, 8.26, 19.463], [1.477, 3.185, 25.333], [0.141, 6.008, 18.848], [6.685, 3.314, 18.879], [4.976, 3.187, 25.337], [10.426, 3.99, 17.612], [3.229, 3.143, 23.377], [5.589, 10.244, 19.075], [6.641, 3.559, 20.807], [8.479, 5.997, 25.389], [1.049, 6.907, 21.27], [4.368, 3.578, 16.128], [1.403, 4.378, 21.686], [0.037, 8.638, 19.213], [10.23, 8.4, 23.376], [6.73, 8.398, 23.372], [7.004, 10.553, 20.774], [10.231, 7.147, 24.961], [4.981, 5.995, 25.378], [3.31, 6.972, 19.478], [10.232, 3.15, 23.375], [4.833, 7.464, 21.405], [3.232, 7.142, 24.952], [3.231, 8.394, 23.368], [10.232, 1.893, 24.957], [6.732, 0.426, 23.565], [6.732, 1.891, 24.96], [3.266, 3.548, 21.185], [7.662, 1.837, 21.103], [8.482, 0.744, 25.383], [1.481, 9.808, 23.854], [3.231, 1.892, 24.961], [7.422, 8.989, 18.074], [4.939, 2.336, 20.72], [8.48, 8.439, 25.328], [2.755, 7.925, 21.32], [4.98, 8.436, 25.326], [8.483, 3.185, 25.33], [4.98, 4.554, 23.858], [6.732, 5.673, 23.567], [8.481, 4.56, 23.86], [8.916, 2.785, 16.6], [5.108, 10.179, 21.642], [4.96, 4.57, 21.794], [1.483, 8.437, 25.327], [4.982, 9.808, 23.854], [1.394, 9.499, 21.747], [3.892, 0.704, 20.248], [1.483, 5.996, 25.384], [1.128, 2.331, 16.921], [6.726, 3.146, 23.379], [8.52, 4.422, 21.732], [2.372, 1.763, 20.923], [9.912, 3.519, 14.4], [2.261, 4.829, 14.454], [8.668, 7.489, 17.788], [5.306, 9.282, 13.959], [3.053, 4.088, 19.209], [7.216, 4.288, 15.041], [3.866, 0.496, 15.658], [3.561, 1.386, 18.333], [2.832, 10.442, 11.047], [1.874, 10.037, 17.252], [2.18, 5.785, 18.636], [10.353, 1.822, 15.398], [6.677, 5.399, 17.61], [7.314, 6.802, 13.623], [0.699, 7.631, 16.835], [10.134, 3.71, 19.519], [4.966, 8.322, 12.358], [5.506, 3.4, 14.509], [6.915, 8.362, 20.144], [6.249, 1.546, 17.269], [7.503, 2.799, 12.848], [10.249, 1.678, 21.127], [0.218, 7.864, 14.952]]}, "run_times": ["melt and quench of 2 cells with the learned potential PET-MAD, 64 runs (168 atoms): 2,081 to 5,093 s each on 4 vCPUs (AMD EPYC, Intel Xeon).", "r²SCAN relaxation, 127 runs (168 atoms): 87 to 958 s each on 16 vCPUs (AMD EPYC, Intel Xeon).", "HSE06 single point, 4 runs (168 atoms): 447 to 773 s each on 16 vCPUs (AMD EPYC, Intel Xeon)."]}